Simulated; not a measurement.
{"formula": "La2PdPt3Al4", "space_group": "P-4m2", "property": "plasma frequency and Fermi velocity", "method": {"name": "r²SCAN", "program": "The DFT code and BoltzTraP2 26.3.1", "known_error": "In our tests on 28 metals, its plasma frequencies missed the measured ones by 13% in the median and were mostly too high, most of all in the magnets Fe and FeSn, at 1.7 and 2.6 times the measured."}, "notes": ["BoltzTraP2 interpolated the bands from 270 irreducible k-points. The sums over the Fermi surface are at 300 K, without spin–orbit coupling. The plasma frequency is Drude's, unscreened. All electrons are taken to have one mean free path λ, which isn't calculated. Correlations that make electrons heavier are left out."], "values": {"plasma_frequency_eV": 4.04, "rms_fermi_velocity_1e5_m_per_s": 4.13, "resistivity_times_mean_free_path_1e-16_ohm_m2": 13.5, "lowest_plasma_frequency_eV": 2.35, "highest_plasma_frequency_eV": 4.67, "resistivity_times_mean_free_path_along_best_axis_1e-16_ohm_m2": 10.1, "resistivity_times_mean_free_path_along_worst_axis_1e-16_ohm_m2": 39.5}, "structure": {"cell": {"a": 4.378, "c": 10.19}, "sites": [["La", "2g", 0, 0.5, 0.2505], ["Pd", "1a", 0, 0, 0], ["Pt", "1b", 0.5, 0.5, 0], ["Pt", "2g", 0, 0.5, 0.6315], ["Al", "1c", 0.5, 0.5, 0.5], ["Al", "1d", 0, 0, 0.5], ["Al", "2g", 0, 0.5, 0.877]], "relaxed_in": "r²SCAN", "starting_structure": "a calculated one from the Alexandria database"}, "ground_state": {"method": "r²SCAN", "program": "dft", "energy_above_hull_meV_per_atom": 0, "magnetic_order": "none"}, "notes_on_the_results": {"notes": ["The plasma frequency is 4.67 eV in the ab plane and 2.35 along c, with a root mean square of 4.04. On their own k-mesh, these sums have 0.72 states per eV and atom at the Fermi level.", "The resistivity times λ is 10.1 × 10⁻¹⁶ Ω m² in the ab plane and 39.5 along c, with a harmonic mean of 13.5."]}, "run_times": {"this_property": ["r²SCAN single point with band energies (10 atoms, 256 k-points, bands at 50 k-points): 24 s on 4 vCPUs (AMD EPYC).", "r²SCAN single point with band energies, 4 runs (10 atoms, 256 k-points): from 19 s (bands at 115 k-points) to 24 s (bands at 320 k-points) on 16 vCPUs (AMD EPYC), summing to 87 s.", "BoltzTraP2, band interpolation and Boltzmann transport, 3 runs (10 atoms, 9 bands): from 5 s (50 irreducible k-points) to 17 s (270 irreducible k-points) on 4 vCPUs (Intel Xeon), summing to 30 s.", "Together these used 27 vCPU-minutes."]}}